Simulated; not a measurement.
{"formula": "Sr2Au3Sn", "space_group": "Pmm2", "property": "electric field gradients and quadrupole couplings", "method": {"name": "r²SCAN", "program": "dft", "known_error": "These runs use's own PAW data, which differ from the ground state's."}, "notes": ["The gradients are for atoms at rest. Vzz is the tensor's principal value of largest size. A coupling is the size of eQVzz/h, for the isotope's tabulated quadrupole moment Q (Stone, IAEA, INDC(NDS)-0833, 2021). A site's number counts its element's sites in the structure's order.", "Spin–orbit coupling is left out, which can move the gradients at and beside Au and Sn. In our tests it moved some heavy elements' by next to nothing, and Bi's in Bi₂Se₃ by over half."], "caution": "Some of these results are doubtful; see the notes after them.", "values": {"sites": {"Sr1": {"Vzz_1e21_V_per_m2": 0.77, "asymmetry": 0.22, "isotope": "87Sr", "quadrupole_coupling_size_MHz": 5.65, "highest_NQR_line_MHz": 0.938}, "Sr2": {"Vzz_1e21_V_per_m2": 2.08, "asymmetry": 0.75, "isotope": "87Sr", "quadrupole_coupling_size_MHz": 15.3, "highest_NQR_line_MHz": 2.44}, "Au1": {"Vzz_1e21_V_per_m2": 33.8, "asymmetry": 0.32, "Vzz_axis": "along a", "isotope": "197Au", "quadrupole_coupling_size_MHz": 447, "highest_NQR_line_MHz": 227}, "Au2": {"Vzz_1e21_V_per_m2": 38.7, "asymmetry": 0.81, "Vzz_axis": "along a", "isotope": "197Au", "quadrupole_coupling_size_MHz": 511, "highest_NQR_line_MHz": 282}, "Au3": {"Vzz_1e21_V_per_m2": 34.6, "asymmetry": 0.54, "Vzz_axis": "along a", "isotope": "197Au", "quadrupole_coupling_size_MHz": 458, "highest_NQR_line_MHz": 240}, "Sn": {"Vzz_1e21_V_per_m2": 19.8, "asymmetry": 0.3}}}, "structure": {"cell": {"a": 3.938, "b": 4.837, "c": 8.277}, "sites": [["Sr", "1a", 0, 0, 0], ["Sr", "1b", 0, 0.5, 0.4596], ["Au", "1c", 0.5, 0, 0.3173], ["Au", "1c", 0.5, 0, 0.657], ["Au", "1d", 0.5, 0.5, 0.1394], ["Sn", "1d", 0.5, 0.5, 0.8035]], "relaxed_in": "r²SCAN", "starting_structure": "a calculated one from the Alexandria database"}, "ground_state": {"method": "r²SCAN", "program": "dft", "energy_above_hull_meV_per_atom": 36, "magnetic_order": "none"}, "notes_on_the_results": {"notes": ["By Löwdin's projections in the DFT code, Au1's d orbitals hold 9.73 electrons, and dxy + dx²−y² − (dxz + dyz)/2 − dz² is −0.01, with z along the axis of Vzz; Au2's d orbitals hold 9.70 electrons, and dxy + dx²−y² − (dxz + dyz)/2 − dz² is −0.06, with z along the axis of Vzz; Au3's d orbitals hold 9.70 electrons, and dxy + dx²−y² − (dxz + dyz)/2 − dz² is −0.03, with z along the axis of Vzz. These counts move charge from anions to cations, so they compare only between sites with like neighbours, and to about 0.03 electron. A positive imbalance makes Vzz more positive, but uneven p orbitals, which aren't counted, often outweigh it.", "The gradient at Au1, Au2 and Au3 is less sure than the known error says. Those of linear gold(I) were 11 to 38% too small, and those of square-planar gold(III) up to 1.9 mm/s off, most of all where the measured one is near zero.", "At Sr1, Sr2 and Sn, a coarser mesh of k-points may change the gradient by up to a quarter, or by 0.04 × 10²¹ V/m² where it is small.", "Where the asymmetry is near 1, Vzz's sign and axis say little."]}, "run_times": {"this_property": ["r²SCAN single point with electric field gradients (6 atoms, 2,520 k-points): 4.3 min on 4 vCPUs (Intel Xeon).", "r²SCAN single point with electric field gradients on a coarser k-mesh as a check (6 atoms, 1,120 k-points): 51 s on 4 vCPUs (Intel Xeon).", "r²SCAN single point (6 atoms, 576 k-points): 34 s on 4 vCPUs (AMD EPYC).", "Together these used 23 vCPU-minutes."]}}